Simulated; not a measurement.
{"formula": "Cs2PoO3", "space_group": "P321", "property": "refractive index and optical absorption", "method": {"name": "r²SCAN+rVV10 by independent particles, moved to HSE06's gap, without excitons, local fields, phonons or spin–orbit coupling", "program": "dft", "known_error": "In our tests on 54 crystals with direct gaps over 1.2 eV, it missed the refractive index measured below the gap by 3% on average, while Abbe numbers were about a quarter too high, and absorption near the edge was often only half the measured."}, "notes": ["If p, d or f levels of Po form a band edge, spin–orbit coupling mixes them, which can brighten a weak or forbidden transition, though not one that parity forbids.", "Coordinates of k are in the reciprocal axes of the conventional cell.", "The remaining notes are on the crystal's structure and ground state.", "Nearly all the compounds of Po from which the hull is built are copies of like elements' compounds, so a missing competing phase is likelier than usual."], "caution": "Some of these results are doubtful; see the notes after them.", "values": {"refractive_index_at_long_wavelengths": 1.82, "electronic_permittivity": 3.3, "refractive_index_at_589_nm": 1.86, "refractive_index_at_589_nm_by_polarisation": {"across c": 1.89, "along c": 1.8}, "birefringence_at_long_wavelengths": 0.084, "birefringence_at_589_nm": 0.096, "abbe_number": 27, "onset_of_direct_absorption_at_1_per_μm_eV": 4.64, "onset_above_band_gap_eV": 0.22, "onset_of_direct_absorption_at_10_per_μm_eV": 4.74, "direct_absorption_at_589_nm_per_μm": 0, "efficiency_of_an_ideal_solar_cell_0.5_μm_thick_by_direct_absorption_percent": 0.0}, "structure": {"cell": {"a": 6.795, "c": 7.779}, "sites": [["Cs", "1a", 0, 0, 0], ["Cs", "1b", 0, 0, 0.5], ["Cs", "2d", "1/3", "2/3", 0.1156], ["Po", "2d", "1/3", "2/3", 0.6367], ["O", "6g", 0.1121, 0.3875, 0.757]], "relaxed_in": "r²SCAN+rVV10", "starting_structure": "a guess, made by putting other elements into another crystal's structure, with its cell estimated from like compounds, by learned potentials and a fit to DFT's volumes"}, "ground_state": {"method": "r²SCAN+rVV10", "program": "dft", "energy_above_hull_meV_per_atom": 0, "magnetic_order": "none"}, "notes_on_the_results": {"notes": ["Every transition is moved up by 0.89 eV, which makes the least direct gap 4.63 eV, as in HSE06. The band gap in HSE06 is 4.42 eV, and without phonons nothing is absorbed between the two.", "The transition across r²SCAN+rVV10's least direct gap, at a point near k = (0.33, 0.33, 0.13), is weak: its Kane energy 2|p|²/m is 0.08 eV, as a mean over polarisations (0.12 across c and 0.00 along c). The first transition at that point whose mean Kane energy is 1 eV or more lies 1.73 eV higher.", "The polarisations' onsets lie close together: their spread, from where one reaches 1 per μm to where all do, is 0.08 eV.", "Up to 12 eV, the mean ε₂, smoothed by 0.1 eV, has peaks of 2.2 at 5.1 eV, 3.2 at 6.3 eV, 4.0 at 7.7 eV and 3.4 at 8.2 eV.", "Spin–orbit coupling, which is left out, narrows the least direct gap by 0.14 eV, and may move the onsets by as much.", "The onsets share the error of HSE06's gap. In our tests on crystals other than halides to which it gave 4 to 6 eV, HSE06 missed 14 measured band gaps by 0.4 eV on average, nearly always too narrow, and 28 edges of absorption by as much, either way.", "The remaining notes are on the crystal's structure and ground state.", "Spin–orbit coupling narrows the gap in r²SCAN+rVV10 little, if at all. In our tests on such compounds of Pb, Bi or Po, that gap was typically 20 to 30% narrower than HSE06's, which may itself be too wide."]}, "run_times": {"this_property": ["HSE06 single point with band energies (12 atoms, 18 k-points, bands at 4 k-points): 32 s on 16 vCPUs (AMD EPYC).", "r²SCAN+rVV10 single point with independent-particle optics, 2 runs (12 atoms, 4×4×4 k-mesh): 39 s (1 k-point for the optics, 29 empty bands) and 5.1 min (57 empty bands, k·p interpolation between the k-points) on 4 vCPUs (AMD EPYC).", "Together these used 32 vCPU-minutes."]}}